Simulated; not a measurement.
{"what": "The passage of one Ni atom through monolayer h-BN with no defect, at 6% biaxial tension.", "series": ["Metals through monolayer h-BN with no defect, at 6% biaxial tension (the metal changes)", "Ni through monolayer h-BN with no defect, under biaxial tension (the strain changes)"], "method": "Plane-wave PAW DFT in our DFT code, with a smooth cutoff about 510 eV, Gaussian smearing of 0.01 eV, a dipole correction and a search for lower electronic states at each minimum and top. Structures, and every value that names no other method, are from r²SCAN+rVV10 on Γ alone, at its own lattice constant. The values of HSE06+rVV10, rev-vdW-DF2, RPBE are single points at those structures, and not their own minima or saddles. HSE06's rVV10 has our DFT code's own fitted damping. RPBE has no dispersion. The periodic cell is neutral, with one guest, and the sheet free-standing, with no substrate, metal film or field. Energies are static, with no zero-point or thermal terms, and with collinear spin and no spin–orbit coupling.", "search": "The learned potential PET-MAD-S 1.6 proposed the structures: it dropped the atom on up to ten spots of each face (or of one, where they're alike) and put it at 16 random places in the sheet, all within 2.3 Å of the cell's middle, and relaxed 2 ways through, of which 1 had its minima relaxed in DFT. The minima and tops given here were then relaxed in r²SCAN+rVV10, with every atom free and the cell fixed, the tops by a climbing elastic band. The atom was also dropped on any of the usual sites that those lacked in r²SCAN+rVV10 itself. The path is the lowest over all those hops, which may be joined through copies by symmetry. Hops that looked far lower than the highest weren't climbed. No path was tried on which the atom stays behind in place of one of the sheet's, so a lower route may exist.", "lab_check": "The barriers are unchecked, as we found no measured one for a metal's passage through a known opening. Against related measurements, mostly on supported sheets or bulk crystals, r²SCAN+rVV10 missed two of our marks. Taking a top under the free atom's energy plus 0.3 eV as passable, it gave 4 of 5 reported outcomes (3 of them inferred with DFT's help), but not the only one that was blocked, Au at bilayer silica. For K on graphene it gave a binding 46% (0.46 eV) stronger, and a height just over 7% lower, than those on graphite, against marks of 25% and 7%. It met our marks on 6 bond lengths in graphene's holes (1.2% off on average; 4 are EXAFS fits of N-doped carbon powders) and on adatoms' sites and magnetism (5 of 6 right, but not Co's site).", "known_errors": "The search can miss a lower path or minimum. A second one, with other random starts and twice the effort, moved 5 of 58 random cases' barriers by over 0.1 eV: one down by 0.4 eV (53%), and four up by 8 to 14%. Another learned potential led DFT to a barrier over 0.1 eV lower in 2 of 27 (by 4 to 5%), and to such a deeper minimum in 1 of 28 (by 7% of its binding). Cells about twice as large moved 10 barriers by 0.05 eV on average (1.5% of their mean, but 45% of the smallest), and their binding energies by up to 7%, though the cases that depend most on the k-mesh weren't among them. In 4 cases VASP, on the same structures, differed by up to 0.02 eV in the barrier (at most 8%) and up to 0.13 eV in the binding energy (29% of that one).", "definitions": "A minimum counts if the guest has pulled none of the sheet's atoms from its place, or else only where no other was found. A landing is the lowest such one that an atom dropped from that side relaxed into, which can lie within the sheet, or at which the proposed paths stopped at over 0.5 Å from the middle on that side, if the way from there has the same top. A barrier is the path's top over that landing, so it leaves out the energy to get away again afterwards. The binding energy is the free atom's and the empty sheet's, less that of the deepest minimum that counts, which needn't lie on the path. A height is over the sheet's middle plane, as that lies about the atom. The solid metal is fcc Ni.", "empty_sheet": {"cell": "B36N36", "unstrained_lattice_constant_A": 2.499, "faces_are_alike": true, "widest_straight_channel_radius_to_the_nuclei_A": 1.53, "buckling_A": 0.0, "cell_moment_muB": {"r²SCAN+rVV10": 0.0, "HSE06+rVV10": 0.0, "rev-vdW-DF2": 0.0, "RPBE": 0.0}, "highest_filled_and_lowest_empty_level_from_the_upper_vacuum_eV": {"r²SCAN+rVV10": [-6.24, -1.36], "HSE06+rVV10": [-6.78, -1.17]}}, "free_atom_moment_muB": {"r²SCAN+rVV10": 2.0, "HSE06+rVV10": 2.0, "rev-vdW-DF2": 2.0, "RPBE": 2.0}, "energies": {"barrier_from_above_eV": {"r²SCAN+rVV10": 1.92, "HSE06+rVV10": 2.11, "rev-vdW-DF2": 2.24, "RPBE": 2.57}, "binding_energy_eV": {"r²SCAN+rVV10": 1.13, "HSE06+rVV10": 0.58, "rev-vdW-DF2": 1.54, "RPBE": 0.88}, "top_over_the_free_atom_eV": {"r²SCAN+rVV10": 0.79, "HSE06+rVV10": 1.52, "rev-vdW-DF2": 0.7, "RPBE": 1.69}, "deepest_minimum_over_the_solid_metal_eV": {"r²SCAN+rVV10": 3.72}, "top_over_the_solid_metal_eV": {"r²SCAN+rVV10": 5.64}}, "agreement": {"barrier_from_above": "The 4 functionals span 0.65 eV (34% of r²SCAN+rVV10's value), and agree on the sign.", "binding_energy": "The 4 functionals span 0.96 eV (85% of r²SCAN+rVV10's value), and agree on the sign.", "top_over_the_free_atom": "The 4 functionals span 0.99 eV (125% of r²SCAN+rVV10's value), and agree on the sign."}, "rates": {"about": "log₁₀ of the passages a second of an atom at the upper landing, by Arrhenius's law with an assumed, and not calculated, attempt frequency of 10¹³ per second. It leaves out getting away on the far side, and the atom's leaving by easier ways.", "at_100_C": {"r²SCAN+rVV10": -12.9, "HSE06+rVV10": -15.5, "rev-vdW-DF2": -17.3, "RPBE": -21.7, "spread_in_decades": 8.8}, "at_400_C": {"r²SCAN+rVV10": -1.4, "HSE06+rVV10": -2.8, "rev-vdW-DF2": -3.8, "RPBE": -6.2, "spread_in_decades": 4.9}}, "landing_from_above": {"height_A": 1.72, "nearest_neighbours_A": {"N": [1.81], "B": [2.27, 2.27, 2.28]}, "guest_hirshfeld_moment_muB": 0.0, "guest_bader_charge_e": 0.21, "largest_move_of_a_sheet_atom_A": 0.11, "cell_moment_muB": {"r²SCAN+rVV10": 0.0, "HSE06+rVV10": 0.0, "rev-vdW-DF2": 0.0, "RPBE": 0.0}, "highest_filled_and_lowest_empty_level_from_the_upper_vacuum_eV": {"r²SCAN+rVV10": [-4.48, -2.67], "HSE06+rVV10": [-5.27, -2.22]}}, "top_of_the_path": {"height_A": 0.75, "nearest_neighbours_A": {"B": [1.83, 1.87, 2.15], "N": [1.84, 1.88, 2.09]}, "guest_hirshfeld_moment_muB": 0.0, "guest_bader_charge_e": 0.27, "sheet_bonds_opened": ["B–N from 1.53 to 2.41 Å", "B–N from 1.53 to 2.22 Å"], "largest_move_of_a_sheet_atom_A": 0.57, "cell_moment_muB": {"r²SCAN+rVV10": 0.0, "HSE06+rVV10": 0.0, "rev-vdW-DF2": 0.0, "RPBE": 0.0}, "highest_filled_and_lowest_empty_level_from_the_upper_vacuum_eV": {"r²SCAN+rVV10": [-4.4, -1.93], "HSE06+rVV10": [-5.43, -1.62]}, "energy_of_bending_the_sheet_alone_eV": 4.21}, "path": {"about": "From above to below, in r²SCAN+rVV10. Energies count from the landing from above, and the images' include the smearing's entropy.", "steps": [{"minimum_eV": 0.0, "height_A": 1.72, "nearest_neighbours_A": {"N": [1.81], "B": [2.27, 2.27, 2.28]}}, {"hop": "climbed", "top_eV": 1.92, "images_height_A": [1.72, 1.57, 1.33, 0.75, 0.09, -0.14, -0.83, -1.5, -1.72], "images_eV": [0.0, 0.32, 0.59, 1.92, 1.71, 1.75, 1.91, 0.35, 0.0], "images_cell_moment_muB": [0, 0, 0, 0, 0, 0, 0, 0, 0], "its_dips_relaxed": [{"minimum_eV": 1.66, "height_A": -0.0, "nearest_neighbours_A": {"N": [1.88, 1.88, 1.88], "B": [1.92, 1.92, 1.92]}}]}, {"minimum_eV": 0.0, "height_A": -1.72, "nearest_neighbours_A": {"N": [1.81], "B": [2.27, 2.27, 2.28]}}]}, "structures": {"about": "Cartesian positions in Å, from r²SCAN+rVV10, of the guest and of 24 of the sheet's atoms about its way.", "cell": [[15.896, 0.0, 0.0], [-7.948, 13.767, 0.0], [0.0, 0.0, 14.0]], "empty": ["B 0.00 1.53 0.00", "N 1.32 0.76 0.00", "B -1.32 3.82 0.00", "N 0.00 3.06 0.00", "B 2.65 -3.06 0.00", "B 1.32 -0.76 0.00", "N 2.65 -1.53 0.00", "B 2.65 1.53 0.00", "N 3.97 0.76 0.00", "B 1.32 3.82 0.00", "N 2.65 3.06 0.00", "B 3.97 -0.76 0.00", "N -3.97 0.76 0.00", "B -2.65 -3.06 0.00", "N -1.32 -3.82 0.00", "B -3.97 -0.76 0.00", "N -2.65 -1.53 0.00", "B -2.65 1.53 0.00", "N -1.32 0.76 0.00", "N -2.65 3.06 0.00", "B 0.00 -3.06 0.00", "N 1.32 -3.82 0.00", "B -1.32 -0.76 0.00", "N 0.00 -1.53 0.00"], "landing_from_above": ["Ni 1.32 0.76 1.69", "B -0.03 1.54 0.04", "N 1.33 0.77 -0.11", "B -1.33 3.83 0.00", "N -0.01 3.08 0.00", "B 2.66 -3.07 0.00", "B 1.32 -0.80 0.04", "N 2.66 -1.55 0.00", "B 2.68 1.55 0.04", "N 3.99 0.76 0.00", "B 1.32 3.84 0.00", "N 2.66 3.08 0.00", "B 3.98 -0.77 0.00", "N -3.98 0.76 0.00", "B -2.65 -3.06 0.00", "N -1.33 -3.83 0.00", "B -3.98 -0.77 0.00", "N -2.66 -1.53 0.00", "B -2.66 1.53 0.00", "N -1.35 0.76 0.00", "N -2.65 3.06 0.00", "B -0.01 -3.07 0.00", "N 1.32 -3.83 0.00", "B -1.33 -0.77 0.00", "N -0.01 -1.55 0.00"], "top_of_the_path": ["Ni 0.12 0.22 0.79", "B 0.39 1.91 0.15", "N 1.54 1.13 0.06", "B -1.32 3.88 0.02", "N 0.08 3.28 0.00", "B 2.65 -3.13 -0.01", "B 1.29 -1.07 0.12", "N 2.65 -1.60 0.01", "B 2.83 1.69 0.03", "N 4.05 0.80 0.02", "B 1.42 3.99 -0.03", "N 2.76 3.21 -0.03", "B 3.98 -0.75 0.02", "N -4.07 0.72 -0.01", "B -2.72 -3.14 -0.02", "N -1.37 -3.90 -0.01", "B -4.07 -0.81 -0.02", "N -2.78 -1.65 -0.02", "B -2.73 1.45 0.05", "N -1.60 0.55 0.10", "N -2.63 3.04 0.04", "B -0.05 -3.19 0.01", "N 1.31 -3.89 0.00", "B -1.54 -0.88 0.00", "N -0.07 -1.70 -0.01"]}, "run_times": ["relaxation with r²SCAN+rVV10 in our DFT code (2 atoms): 4 s on 8 vCPUs (AMD EPYC).", "starting structures, relaxed by the learned potential PET-MAD-S 1.6 (72 atoms): 60 s on 4 vCPUs (AMD EPYC).", "r²SCAN+rVV10 relaxations in our DFT code, with searches for lower electronic states, 9 runs (72 to 73 atoms): 38 to 253 s each on 16 vCPUs (AMD EPYC, AMD EPYC 9755).", "a search for resting places and paths, by the learned potential PET-MAD-S 1.6 (73 atoms): 260 s on 8 vCPUs (Intel Xeon).", "r²SCAN+rVV10 climbing elastic band in our DFT code, with a search for lower electronic states at its top (73 atoms): 235 s on 16 vCPUs (AMD EPYC).", "single points in our DFT code, with searches for lower electronic states, by r²SCAN+rVV10, rev-vdW-DF2, RPBE, 4 runs (1 to 73 atoms): 72 to 308 s each on 16 vCPUs (AMD EPYC, Intel Xeon).", "HSE06+rVV10 single point in our DFT code, started from r²SCAN+rVV10's, with searches for lower electronic states, 2 runs (73 atoms): 315 to 1,099 s each on 16 vCPUs (AMD EPYC, Intel Xeon).", "single points in our DFT code, with searches for lower electronic states, by r²SCAN+rVV10 (72 atoms): 87 s on 16 vCPUs (Intel Xeon).", "HSE06+rVV10 single point in our DFT code, started from r²SCAN+rVV10's, with searches for lower electronic states, 2 runs (1 to 72 atoms): 25 to 33 s each on one H200.", "r²SCAN+rVV10 relaxation of the solid metal in our DFT code (1 atoms): 9 s on 8 vCPUs (AMD EPYC)."]}